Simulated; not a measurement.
{"formula": "Ra2ScUO6", "space_group": "Fm-3m", "property": "refractive index and optical absorption", "method": {"name": "r²SCAN+U by independent particles, moved to HSE06's gap, without excitons, local fields, phonons or spin–orbit coupling", "program": "dft", "known_error": "We have no test on magnets, and in our tests on 54 other crystals with direct gaps over 1.2 eV, it missed the refractive index measured below the gap by 3% on average."}, "notes": ["In a magnet one shift for all transitions is crude, and those within an ion's own shell, which colour many such crystals, are missing. With uranium, spin–orbit coupling could lower the edge by anything from almost nothing to about 1.2 eV, and no value from this spectrum is corrected for that. If p, d or f levels of uranium form a band edge, spin–orbit coupling mixes them, which can brighten a weak or forbidden transition, though not one that parity forbids. r²SCAN+U misplaces the f levels of uranium, so the transitions from or to them are unreliable.", "Spin–orbit coupling, which is left out, splits a partly filled f shell, and may change the gap and this spectrum markedly.", "The onsets share the error of HSE06's gap. We have no test on such magnets, and in our tests on four magnetic dioxides of actinides HSE06 missed the measured gap by 0.3 eV on average.", "The remaining notes are on the crystal's structure and ground state.", "Nearly all the compounds of Ra from which the hull is built are copies of like elements' compounds, so a missing competing phase is likelier than usual.", "The ground state's moments on uranium are the spins alone, without the orbital moments that spin–orbit coupling brings. The real moments on uranium, and their order, may be quite different, or they may vanish.", "In our tests on UO₂, CeO₂ and CeF₃, the gap in r²SCAN+U was about 1 to 3 eV too narrow (against the measured gaps in Chen and Kaltsoyannis, J. Phys. Chem. C 126, 11426, 2022; Lukens et al., Chemical Science, 2023; and Itoh et al., Journal of Luminescence, 2009).", "With spin–orbit coupling a gap in r²SCAN+U is usually too narrow, so it needn't be nearer the real one than the gap without.", "r²SCAN+U can choose the wrong magnetic order, or give one to a crystal that really has none."], "caution": "The crystal's structure or ground state is in some doubt; see the notes after the results.", "structure": {"cell": {"a": 8.596}, "sites": [["Ra", "8c", 0.25, 0.25, 0.25], ["Sc", "4a", 0, 0, 0], ["U", "4b", 0.5, 0.5, 0.5], ["O", "24e", 0.2485, 0, 0]], "relaxed_in": "r²SCAN+U (U = 1 eV on uranium)", "starting_structure": "a guess, made by putting other elements into another crystal's structure, with its cell estimated from like compounds, by learned potentials and a fit to DFT's volumes"}, "values": {"refractive_index_at_long_wavelengths": 2.04, "electronic_permittivity": 4.16, "refractive_index_at_589_nm": 2.08, "abbe_number": 37, "onset_of_direct_absorption_at_1_per_μm_eV": 5.34, "onset_above_band_gap_eV": 1.31, "onset_of_direct_absorption_at_10_per_μm_eV": 5.42, "direct_absorption_at_589_nm_per_μm": 0, "efficiency_of_an_ideal_solar_cell_0.5_μm_thick_by_direct_absorption_percent": 0.0}, "ground_state": {"method": "r²SCAN+U", "program": "dft", "energy_above_hull_meV_per_atom": 0, "magnetic_order": "antiferromagnetic", "kind_of_order_is_decided_in_this_method": false}, "notes_on_the_results": {"notes": ["Every transition is moved up by 1.24 eV, which makes the least direct gap 4.05 eV, as in HSE06. That is also its band gap, to within 0.02 eV.", "The transition across r²SCAN+U's least direct gap is forbidden or nearly so: its Kane energy 2|p|²/m is under 0.01 eV. The first transition at that point whose mean Kane energy is 1 eV or more lies 1.77 eV higher.", "Direct absorption that is under 1 per μm, but can still matter in a thick piece, begins at the least direct gap of 4.05 eV.", "The polarisations' onsets lie close together: their spread, from where one reaches 1 per μm to where all do, is 0.01 eV.", "Up to 11 eV, the mean ε₂, smoothed by 0.1 eV, has peaks of 3.1 at 5.8 eV, 5.1 at 7.9 eV, 6.6 at 9.2 eV and 6.0 at 10.1 eV.", "The remaining notes are on the crystal's structure and ground state.", "The magnetic order is undecided, since the lowest states are too close to rank with confidence.", "The gap depends on the order: in r²SCAN+U and on the same k-points, another state, with a net moment of 1.0 μB per formula unit, has a gap that is 0.06 eV narrower."]}, "run_times": {"this_property": ["HSE06 single point with band energies, 2 runs (20 atoms, 16 k-points, bands at 3 k-points, spin-polarised): 4.4 to 4.5 min each on 32 vCPUs (Intel Xeon).", "PBEsol+U single point, 2 runs (20 atoms, 16 k-points, spin-polarised): 13 to 16 s each on 4 vCPUs (Intel Xeon).", "PBEsol+U search for the lowest filling of the orbitals (20 atoms, 16 k-points, spin-polarised, light settings): 29 s on 4 vCPUs (Intel Xeon).", "r²SCAN+U single point with independent-particle optics, 2 runs (20 atoms, 108 k-points, spin-polarised): 29 s (1 k-point for the optics, 88 empty bands) and 13 min (120 empty bands, k·p interpolation between the k-points) on 16 vCPUs (Intel Xeon).", "Together these used 8.4 vCPU-hours."]}}